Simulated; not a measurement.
{"formula": "AgCu5F12", "space_group": "P-1", "property": "orbital make-up of the electronic states", "method": {"name": "r²SCAN+U (U = 3 eV on Cu), with Löwdin's projections of the states", "program": "our DFT code", "known_error": "In our tests on eleven compounds of Cr to Ni, VASP's U, which acts on other orbitals than our DFT code's, gave the d states 1 to 9 points more of the valence edge, in one made the lowest empty state another band's, and moved the d states' centre up by up to 0.4 eV and the anion's p down by up to 0.6 in the five where those were compared, while another choice of orbitals often changes a share by 10 to 60% of itself."}, "notes": ["Our DFT code projects the states on free atoms' orbitals, made orthogonal by Löwdin's method, and our own script averages over energy, so counts and shares are approximate.", "A shell's centre is the mean energy of the middle 80% of its filled states, over all its element's atoms, and its marks are the means around their 10% and 90% points. Its count includes its share of the bonds, so a formally empty shell has one too.", "What a shell has below the lowest energy that is counted, as in the 2s bands of N, O and F, is left out, so its count can be short.", "Energies are from the valence-band top, and states are counted down to −12 eV. A shell may have gaps between its marks, so its centre is a mean and needn't be a level. Weight in a distant band can pull a mark far out, and the centre too.", "The U lowers the filled states of the shell that it acts on and raises the empty ones, so these figures depend on its size.", "The shares of the highest filled and the lowest empty state are means over any states that are degenerate with them. Those within 0.3 eV can differ, since a flatter band nearby can outweigh that state.", "The rest of the states lies in shells that aren't named, such as most elements' outer s, or in no orbital, as between the atoms. Most metals' empty p shells aren't projected on, so their neighbours' counts and shares take in part of that weight.", "The remaining notes are on the crystal's structure and ground state.", "r²SCAN+U can choose the wrong magnetic order, or give one to a crystal that really has none.", "Where Cu is beyond divalent, the gap and the moments can be false: r²SCAN with a U gave both to LaCuO₃, whose films are paramagnetic metals (Wang et al., arXiv:2504.07369, 2025)."], "caution": "The crystal's structure or ground state is in some doubt; see the notes after the results.", "values": {"filled_shells": {"Ag 4d": {"electrons_per_atom": 9.3, "centre_eV": -2.22, "lower_mark_eV": -5.0, "upper_mark_eV": -0.4}, "Cu 3d": {"electrons_per_atom": 9.1, "centre_eV": -3.01, "lower_mark_eV": -5.5, "upper_mark_eV": -1.1}, "F 2p": {"electrons_per_atom": 5.7, "centre_eV": -3.35, "lower_mark_eV": -5.6, "upper_mark_eV": -1.3}}, "shares_within_0.3_eV_of_the_valence_band_top_percent": {"Ag 4d": 44, "F 2p": 43, "Cu 3d": 11, "the rest": 3}, "shares_within_0.3_eV_of_the_conduction_band_bottom_percent": {"Ag 4d": 58, "F 2p": 36, "Cu 3d": 2, "the rest": 3}, "shares_of_the_highest_filled_state_percent": {"F 2p": 47, "Ag 4d": 39, "Cu 3d": 12, "the rest": 2}, "shares_of_the_lowest_empty_state_percent": {"Ag 4d": 60, "F 2p": 35, "Cu 3d": 1, "the rest": 4}}, "structure": {"cell": {"a": 4.664, "b": 4.577, "c": 10.198, "alpha": 89.58, "beta": 82.39, "gamma": 89.53}, "sites": [["Ag", "1a", 0, 0, 0], ["Cu", "1h", 0.5, 0.5, 0.5], ["Cu", "2i", 0.0014, 1.0007, 0.6598], ["Cu", "2i", 0.4937, 0.4977, 0.1781], ["F", "2i", 0.2145, 0.8062, 0.5105], ["F", "2i", 0.2183, 0.8066, 0.1925], ["F", "2i", 0.2183, 0.7972, 0.8277], ["F", "2i", 0.2833, 0.3055, 0.3294], ["F", "2i", 0.2871, 0.3043, 0.6501], ["F", "2i", 0.306, 0.3271, 0.9803]], "relaxed_in": "r²SCAN+U (U = 3 eV on Cu)", "starting_structure": "a guess, made by putting other elements into another crystal's structure, and relaxing or resizing it with learned potentials"}, "ground_state": {"method": "r²SCAN+U", "program": "our DFT code", "energy_above_hull_meV_per_atom": 9, "magnetic_order": "antiferromagnetic"}, "notes_on_the_results": {"notes": ["The remaining notes are on the crystal's structure and ground state.", "The electrons with a U may settle in several states, and this is the lowest that a search found in this cell.", "The crystal has moments on Ag, which has no U, and in our tests on such compounds the gap in r²SCAN+U was typically a third of HSE06's."]}, "run_times": {"this_property": ["Our DFT code, r²SCAN+U single point with density of states (36 atoms, 54 k-points, 504-point k-mesh for the density of states, spin-polarised): 3.9 min on 16 vCPUs (AMD EPYC)."]}}